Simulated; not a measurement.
{"material": "amorphous In₈₀Hf₂₀ oxide", "nominal_atomic_percent": {"Hf": 7.69, "In": 30.77, "O": 61.54}, "how_its_cells_were_made": "The learned potential PET-MAD-S 1.6 cooled 6 melts of about 98 atoms (starting temperature 3300 to 4400 K) at 74 to 290 K/ps, with its pressure corrected to DFT's, to 45% of their starting temperature, and then to 300 K in a few ps. VASP, in r²SCAN+rVV10 without spin, then relaxed each glass's atoms and volume at 0 K. Springs kept the hot anions from pairing. So fast a quench leaves more disorder than a real glass has, and the composition may really crystallise or unmix.", "cell": "Number 2 of 6. One cell's values scatter about the glass's.", "atoms_in_the_cell": {"Hf": 7, "In": 30, "O": 59}, "structure": {"method": "A learned potential's quench, last relaxed in r²SCAN+rVV10 by our DFT code.", "cubic_cell_side_angstrom": 10.807, "positions_angstrom": {"Hf": [[5.55, 2.44, 6.01], [0.03, 2.01, 7.82], [10.09, 6.85, 5.63], [2.21, 8.22, 5.72], [10.35, 7.28, 0.35], [10.48, 4.16, 0.12], [7.96, 6.44, 2.45]], "In": [[1.78, 5.96, 2.95], [2.49, 3.36, 1.08], [5.77, 8.79, 6.73], [1.59, 0.69, 10.31], [4.86, 5.8, 7.74], [2.28, 3.72, 5.45], [4.62, 6.17, 0.07], [6.09, 8.86, 0.39], [7.57, 2.78, 2.76], [10.0, 3.74, 4.87], [7.03, 10.01, 3.52], [8.76, 0.69, 5.68], [7.88, 7.42, 8.61], [10.28, 9.3, 3.07], [6.29, 0.45, 8.64], [8.79, 1.11, 10.7], [3.14, 0.37, 7.06], [2.56, 9.09, 1.75], [7.01, 4.15, 10.66], [4.99, 1.21, 1.37], [1.55, 5.37, 8.28], [10.72, 1.51, 2.58], [7.16, 5.49, 5.29], [3.64, 3.06, 9.0], [3.16, 8.54, 8.9], [8.26, 3.85, 7.9], [10.39, 9.45, 8.15], [2.78, 0.83, 3.81], [4.89, 7.77, 3.33], [4.79, 4.3, 2.98]], "O": [[6.55, 6.81, 6.94], [2.86, 7.77, 3.74], [1.89, 3.91, 9.86], [0.39, 8.29, 4.7], [5.13, 4.53, 9.55], [9.43, 7.86, 7.22], [10.0, 3.19, 9.17], [8.76, 3.04, 0.86], [4.0, 10.45, 2.44], [0.18, 5.89, 9.83], [8.47, 7.05, 4.4], [6.56, 5.89, 1.03], [10.44, 0.25, 6.8], [3.23, 4.99, 4.22], [1.68, 9.3, 7.62], [9.25, 7.97, 1.92], [9.03, 5.12, 6.28], [0.67, 2.13, 0.73], [6.73, 8.36, 2.29], [8.0, 5.36, 9.25], [4.3, 7.98, 1.16], [7.33, 9.58, 7.93], [7.48, 2.13, 9.28], [1.12, 7.57, 1.6], [6.33, 0.05, 10.76], [2.2, 9.56, 10.5], [1.98, 1.5, 8.33], [1.17, 6.71, 6.72], [6.06, 3.28, 4.29], [5.93, 3.2, 1.38], [5.91, 7.6, 9.59], [4.82, 1.77, 7.88], [8.33, 4.62, 3.48], [1.09, 2.31, 4.2], [3.36, 4.4, 7.29], [1.18, 10.54, 2.7], [3.49, 1.74, 10.71], [9.31, 5.67, 0.97], [8.84, 9.92, 4.42], [6.61, 0.94, 2.68], [3.91, 7.61, 6.73], [0.83, 4.48, 1.75], [0.36, 5.4, 4.46], [9.43, 8.45, 9.84], [3.5, 5.2, 1.54], [9.42, 0.15, 1.62], [6.35, 4.11, 6.84], [4.52, 9.96, 8.12], [0.78, 3.66, 6.87], [2.74, 10.16, 5.32], [9.19, 2.51, 6.6], [5.62, 9.14, 4.74], [10.42, 0.47, 9.42], [3.25, 6.54, 9.23], [6.72, 0.89, 6.08], [3.61, 1.96, 5.53], [9.18, 2.02, 3.94], [3.58, 2.43, 2.61], [5.96, 6.03, 3.65]]}}, "density": {"method": "The volume that VASP's r²SCAN+rVV10 gave after the learned potential's quench.", "known_error": "It was 4% from the measured density (root mean square) in 45 oxide glasses and dense films.", "g_per_cm3": 7.42}, "thermal_conductivity": {"method": "Calculated by the harmonic theory of Allen and Feldman, in r²SCAN+rVV10 without spin, by our plane-wave PAW DFT code. That relaxed the cell's atoms again at its volume, to 0.003 eV/Å, and found its force constants by perturbation theory, at 500 eV and Γ. They were interpolated to 4×4×4 wavevectors, with the long-ranged forces of the Born charges. A mode's diffusivity sums its couplings to the others by the heat flux, and we gave that sum's delta function a Gaussian's standard deviation of 1 meV, which is four spacings of the lower half of the modes. The modes have Bose–Einstein statistics, and the structure is frozen at every temperature. Anharmonicity, the long free paths of sound waves, any electrons' heat and a film's interfaces are left out.", "known_error": "It usually reads low, and it failed its check on films. For about 55 bulk oxide glasses at room temperature, it gave a median 0.8 of the measured value, and 0.65 to 1.1 for eight in ten. About a quarter of those were measured as diffusivities, which we multiplied by our own heat capacities. For 19 oxide and nitride films the median was 0.8 too, but that range was 0.5 to 1.6, and it predicted the changes between one laboratory's films no better than assuming none. In–Zn and In–Ga–Zn oxides read 0.45 to 0.75, and no oxide of Hf or Zr could be checked. Other temperatures are nearly unchecked, and the cold values can be much lower still, as Si₃N₄'s was at 100 K.", "cautions": ["Some of these results are doubtful; see the notes after them."], "at_300_k_w_per_m_k": 0.805, "along_x_y_and_z_at_300_k_w_per_m_k": [0.786, 0.803, 0.824], "by_temperature_w_per_m_k": {"100 K": 0.445, "150 K": 0.587, "200 K": 0.688, "250 K": 0.757, "300 K": 0.805, "400 K": 0.862, "500 K": 0.893, "600 K": 0.911}, "notes_on_the_results": {"cautions": ["In this cell, some interpolated modes away from Γ are imaginary, and are left out."]}}, "dielectric_response": {"method": "Perturbation theory in r²SCAN+rVV10 by our DFT code, on a shifted 2×2×2 mesh, with the ions' part from the harmonic modes at Γ. One soft mode can dominate that part in a cell.", "known_error": "These weren't themselves checked against measurements. In 356 oxide cells both constants were a median 2% above those of a method in VASP, whose static constant erred by about 25% against measured oxides. That one was 1.6 to 1.8 times too high for five of nine films with much La or Zr, and only 0.4 to 0.6 of the four highest measured constants, those of Nb₂O₅, SrTa₂O₆, LaLuO₃ and a bismuth borate.", "electronic_dielectric_constant": 4.41, "static_dielectric_constant": 22.1, "mean_born_charges_e": {"Hf": 4.86, "In": 3.3, "O": -2.26}}, "notes_on_the_results": {"remarks": ["2 of the 6 melts showed Bragg peaks at first, and ended amorphous only when cooled again, faster."]}, "run_times": ["r²SCAN+rVV10 relaxation, perturbation theory with a field and Allen–Feldman sums in our DFT code (96 atoms): 670 s on 16 vCPUs (AMD EPYC)."]}